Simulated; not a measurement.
{"formula": "CeO2", "space_group": "Fm-3m", "property": "the optical frequencies, with the atoms that move in each", "method": {"name": "lattice dynamics at Γ, starting from the crystal as relaxed in vdW-DF3-opt2", "program": "VASP 6.6.1", "run_in": "vdW-DF3-opt2", "as_run": ["VASP calculated the vibrations at Γ from displacements in vdW-DF3-opt2, for the relaxed crystal."], "in_general": "The harmonic frequencies at the zone centre of the primitive cell are calculated in the ground state's own method and magnetic order, for a metal or an insulator. They leave out the longitudinal shift, anharmonicity and the rest of the zone, so they can't show that a crystal is stable. Against 15 or more crystals' measurements, r²SCAN's and HSE06's highest frequency was typically 2 or 3% off, more if soft. Our DFT code gives the force constants, or VASP the forces on displaced atoms, from which our own scripts take them. The scripts impose the crystal's symmetry and the acoustic sum rule, and find the modes."}, "notes": ["VASP calculated the vibrations at Γ from displacements in vdW-DF3-opt2, for the relaxed crystal."], "values": {"lowest_optical_vibration_at_Γ_in_cm⁻¹": 276, "highest_vibration_at_Γ_without_the_longitudinal_shift_in_cm⁻¹": 431}, "structure": {"cell": {"a": 5.436}, "sites": [["Ce", "4a", 0, 0, 0], ["O", "8c", 0.25, 0.25, 0.25]], "relaxed_in": "vdW-DF3-opt2", "starting_structure": "a measured one from the Crystallography Open Database"}, "notes_on_the_results": {"notes": ["Optical vibrations at Γ in cm⁻¹, each with the element that has the largest share of its kinetic energy: 276 (×3, 81% O), 431 (×3, 100% O). In a polar crystal these are the transverse frequencies.", "Each element's frequency in cm⁻¹, if one of its atoms moved in every primitive cell, all in step, with the other atoms held, as a root mean square over sites and directions: Ce 119 and O 352. That leaves out the forces between an atom and its own copies, the nearest 3.8 Å away, so an atom that moved alone could be far faster. The root mean square of all the frequencies at Γ, with the three acoustic ones as zero, is 296 cm⁻¹."]}, "run_times": {"this_calculation": ["VASP, vdW-DF3-opt2 forces in one displaced cell for Γ phonons, 2 runs (3 atoms, 7×7×7 k-mesh): 46 to 57 s each on 16 vCPUs (Intel Xeon)."]}}